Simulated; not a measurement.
{"formula": "YAt2Br", "space_group": "C2/m", "property": "refractive index and optical absorption", "method": {"name": "r²SCAN with spin–orbit coupling, by independent particles, with the shift that would give HSE06's gap without the coupling, and without excitons, local fields or phonons", "program": "dft", "known_error": "In our tests it missed 15 measured gaps of compounds of Tl, Pb or Bi by 0.4 eV on average, mostly too low, and eight refractive indices were 4% too high."}, "notes": ["Each transition is smeared by 0.1 eV, which limits how well an onset is placed.", "Local fields would lower the index and the absorption most for light polarised perpendicular to its layers. In our tests on four layered semiconductors, that index less the one within the layers was 0.2 to 0.6 too high, so a large birefringence may be half the real one, and a small one many times too small or of the wrong sign.", "The onsets rest on HSE06's gap, which is too narrow in such halides, and leave out excitons, which lower a real edge and so take back part of that error. In our tests on five, that gap lay from 1.5 eV under the measured edge of absorption to 0.3 above it.", "The remaining notes are on the crystal's structure and ground state.", "Nearly all the compounds of At from which the hull is built are copies of like elements' compounds, so a missing competing phase is likelier than usual.", "Spin–orbit coupling, left out unless a result names it, is strong in At. In our r²SCAN tests it raised four astatides' formation energies by 0.2 eV per At atom, lowered KAtF₄'s by as much, and narrowed the astatides' gaps by up to 0.9 eV.", "The gap in r²SCAN+rVV10 is typically 20 to 30% too narrow, by our tests.", "With spin–orbit coupling a gap in r²SCAN+rVV10 is usually too narrow, so it needn't be nearer the real one than the gap without."], "values": {"refractive_index_at_long_wavelengths": 2.14, "electronic_permittivity": 4.58, "refractive_index_at_589_nm": 2.28, "refractive_index_at_589_nm_by_polarisation": {"at 42° from c": 2.21, "along b": 2.25, "at 23° from a": 2.38}, "birefringence_at_long_wavelengths": 0.123, "birefringence_at_589_nm": 0.175, "abbe_number": null, "onset_of_direct_absorption_at_1_per_μm_eV": 2.96, "onset_above_band_gap_eV": 0.36, "onset_of_direct_absorption_at_10_per_μm_eV": 3.24, "direct_absorption_at_589_nm_per_μm": 0, "efficiency_of_an_ideal_solar_cell_0.5_μm_thick_by_direct_absorption_percent": 4.9}, "structure": {"cell": {"a": 7.586, "b": 12.723, "c": 7.482, "beta": 108.75}, "sites": [["Y", "4g", 0, 0.1619, 0], ["At", "8j", 0.249, 0.3334, 0.2575], ["Br", "4i", 0.21, 0, 0.2249]], "relaxed_in": "r²SCAN+rVV10", "starting_structure": "a guess, made by putting other elements into another crystal's structure, with its cell estimated from like compounds, by learned potentials and a fit to DFT's volumes"}, "ground_state": {"method": "r²SCAN+rVV10", "program": "dft", "energy_above_hull_meV_per_atom": 15, "magnetic_order": "none"}, "notes_on_the_results": {"notes": ["Every transition is moved up by 0.52 eV, which without the coupling would make the least direct gap 3.15 eV, as in HSE06. The coupling narrows r²SCAN's least direct gap by 0.50 eV, to 2.13 eV, which the shift makes 2.65 eV. It narrows r²SCAN's band gap by 0.51 eV, and the same change turns the 3.10 eV in HSE06 into 2.60 eV.", "Direct absorption that is under 1 per μm, but can still matter in a thick piece, begins at the least direct gap of 2.65 eV.", "The polarisations' onsets lie close together: their spread, from where one reaches 1 per μm to where all do, is 0.07 eV.", "Up to 10 eV, the mean ε₂, smoothed by 0.1 eV, has peaks of 4.1 at 5.0 eV, 4.8 at 5.8 eV and 4.4 at 8.0 eV.", "The mean index rises by 0.1417 from 656 to 486 nm, for an Abbe number of 9.1, which doesn't count, since the crystal absorbs at or near those wavelengths.", "Sunlight (AM1.5G) offers 5.1 mA/cm² above the band gap of 2.60 eV, of which a film 500 nm thick on a mirror, with no reflection at its front, absorbs 2.4 by direct transitions. With only the radiative loss of a perfect absorber with that gap, a film's efficiency would be 4.9%.", "Without the coupling, by the same functional and shift, absorption would reach 1 per μm at 3.46 eV, which is 0.36 eV above its band gap of 3.10 eV; the spread between polarisations would be 0.21 eV; the index at 589 nm would be 2.20; the Abbe number would be 13.7; a film's efficiency would be 1.4%."]}, "run_times": {"this_property": ["r²SCAN single point, 2 runs (8 atoms): 13 s (3×3×3 k-mesh) and 40 s (5×5×5 k-mesh) on 4 vCPUs (Intel Xeon).", "r²SCAN single point with band energies, 2 runs (8 atoms, 3×3×3 k-mesh): 20 s (bands at 13 k-points) and 62 s (bands at 78 k-points) on 4 vCPUs (Intel Xeon).", "HSE06 single point with band energies (8 atoms, 3×3×3 k-mesh, bands at 6 k-points): 13 s on 16 vCPUs (AMD EPYC).", "r²SCAN+SOC single point with band energies (8 atoms, 3×3×3 k-mesh, with a search for the band edges over many further k-points): 2.8 min on 16 vCPUs (AMD EPYC).", "r²SCAN+SOC single point with independent-particle optics (8 atoms, 30 k-points, 810-point k-mesh for the optics, 134 empty bands): 71 min on 16 vCPUs (Intel Xeon).", "r²SCAN single point with independent-particle optics (8 atoms, 30 k-points, 810-point k-mesh for the optics, 67 empty bands): 54 s on 16 vCPUs (AMD EPYC).", "r²SCAN single point with independent-particle optics (8 atoms, 60 k-points, 67 empty bands, k·p interpolation between the k-points): 14 min on 4 vCPUs (Intel Xeon).", "Together these used 21 vCPU-hours."]}}